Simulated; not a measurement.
{"formula": "K5TlF8", "space_group": "I-4", "property": "effective masses", "method": {"name": "r²SCAN without spin–orbit coupling or phonons, as the bare bands' conductivity masses, averaged over each edge's carriers at 300 K", "program": "The DFT code and BoltzTraP2 26.3.1", "known_error": "We have no test on bands as narrow as its holes', whose masses depend strongly on the functional, and whose real carriers often hop as small polarons, while in our tests the electrons' masses of 12 semiconductors were 8% off HSE06's."}, "notes": ["A carrier's mass is the harmonic mean over directions.", "The distance to the next band is the least at one k-point, among the states within 0.1 eV of the edge.", "Values are capped at 50 mₑ. A heavier mass is only rough, and the interpolation's noise can make it far too light.", "Coordinates of k are in the reciprocal axes of the conventional cell.", "The remaining notes are on the crystal's structure and ground state.", "The gap of a halide in r²SCAN is typically 25 to 35% too narrow, by our tests."], "structure": {"cell": {"a": 7.588, "c": 7.658}, "sites": [["K", "2a", 0, 0, 0], ["K", "8g", 0.1163, 0.2515, 0.6395], ["Tl", "2c", 0, 0.5, 0.25], ["F", "8g", 0.0652, 0.3383, 0.9882], ["F", "8g", 0.072, 0.2169, 0.3089]], "relaxed_in": "r²SCAN", "starting_structure": "a calculated one from the Alexandria database"}, "values": {"electron_mass_mₑ": 1.2, "electron_masses_by_direction_mₑ": {"in the ab plane": 1.1, "along c": 1.2}, "electron_density_of_states_mass_mₑ": 1.1, "effective_density_of_conduction_states_at_300_K_per_cm3": 3e+19, "conduction_bottom_at": "Γ", "distance_to_the_next_conduction_band_eV": 4.76, "hole_mass_mₑ": 13, "hole_masses_by_direction_mₑ": {"in the ab plane": 8.5, "along c": "over 50"}, "hole_density_of_states_mass_mₑ": 31, "effective_density_of_valence_states_at_300_K_per_cm3": 4.2e+21, "valence_top_at": "zone-boundary point k = (0, 0, 1)", "distance_to_the_next_valence_band_eV": 0.0}, "ground_state": {"method": "r²SCAN", "program": "dft", "energy_above_hull_meV_per_atom": 30, "magnetic_order": "none"}, "notes_on_the_results": {"notes": ["The valence band comes within 0.02 eV of its top at Γ too.", "Holes, whose edge lies at the zone-boundary point k = (0, 0, 1): 8.53 mₑ in the ab plane and 570 along c, with a harmonic mean of 12.7. Their band comes within 0.02 eV of that edge at Γ, where the gap counts as direct. Their density-of-states mass, with all bands and valleys, is 30.5 mₑ. Two bands meet at the edge, to within 5 meV."]}, "run_times": {"this_property": ["r²SCAN single point with band energies, 2 runs (14 atoms, 45 k-points): 21 s (bands at 42 k-points) and 28 s (bands at 40 k-points) on 4 vCPUs (Intel Xeon).", "r²SCAN single point with band energies, 3 runs (14 atoms, 45 k-points): from 38 s (bands at 275 k-points) to 42 s (bands at 320 k-points) on 16 vCPUs (Intel Xeon), summing to 2.0 min.", "BoltzTraP2, band interpolation and Boltzmann transport (14 atoms, 8 bands, 321 irreducible k-points): 9 s on 4 vCPUs (AMD EPYC).", "Together these used 36 vCPU-minutes."]}}